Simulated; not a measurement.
{"film": "amorphous InGaZnO₄", "defect": "one added H", "method": "Plane-wave PAW DFT in VASP 6.6.1, with the potentials In_d, Ga_d_GW, Zn, O and H, at 450 eV, in a periodic amorphous cell of about 72 metal atoms, made self-consistent at the one k-point (¼, ¼, ¼). Each run begins with a rough one in PBEsol, which in a charged cell gives a BRMIX warning, as it starts from neutral atoms. Every run is a single point at a structure that r²SCAN relaxed in our DFT code, in a cell that a learned potential had quenched. A defect's structure is a minimum from a search about one site. It needn't be the lowest there, nor its charge the stable one. The cell has one defect for about 100 O, and a uniform background cancels any charge. Its O are matched to the perfect film's by the least movement, which also names any vacant site, and a distance from the defect is from the nearest of that site and its H. r²SCAN and LAK are meta-GGAs, and HSE06 is a screened hybrid. A quadrupole coupling, as NMR sees it, is C_Q = eQV_zz/h, where V_zz is the largest principal value in size of the electric field gradient at the nucleus, with the atoms at rest and no spin. η is that tensor's asymmetry, from 0 to 1, and near 1 the sign of C_Q means little. Q is 2.85783 for ²H, −25.58 for ¹⁷O, 772 for ¹¹⁵In, 107 for ⁷¹Ga and 122 for ⁶⁷Zn, in mb (Pyykkö, Mol. Phys. 116, 1328, 2018), the last good to 8%. The cores are frozen, so their polarisation is left out. The atoms described are any H, any hydroxyl's O, the nearest metal to any H on metal and, where electrons are trapped, the nearby metal or pair of metals whose spheres gain most s electrons in r²SCAN. Beside an H, those must also match the metals that hold the electrons in our DFT code. If that leaves no O or no metal, the most changed one is added, which is that within 4 Å whose 1s level the defect moves most, up or down. In, Ga and Zn count as bonded to O within 2.65, 2.35 and 2.5 Å, and to H within 2.45, 2.2 and 2.25, and H to O within 1.3.", "film's_making": "The film is modelled by 8 cubic, periodic and stoichiometric cells of 168 atoms, with no surface and no hydrogen of their own. A learned potential cooled each from a melt, at 10 K/ps from 1,900 to 700 K, at no pressure. r²SCAN relaxed the cells to zero pressure, though a cube keeps a shear stress of about 1 GPa, and aged them: it put a vacancy (neutral, and +2) or a proton at each O, or a hydride beside each metal atom, relaxed, undid that and relaxed again, and kept any form that was over 0.04 eV lower with no O–O or metal–metal bond. A wider search can still find lower ones. A sputtered or ALD film isn't made so, and its structure may differ.", "known_errors": "Against PySCF's r²SCAN with all electrons in 11 small molecules, the gradients at In, Ga and Zn were on average 10 to 12% too small with the usual potentials, and 2 to 4% with semicore ones, which free the next s and p shells. With either they were about 4% too small at O, and 3% too large at H. In four cells of amorphous InGaZnO₄, semicore potentials raised In's by 10%, Ga's by 9% and Zn's by 4%. No value here is corrected for that. In five defects' cells with the usual potentials, a cutoff of 600 eV or four k-points moved an element's in r²SCAN by under 1% on average. No larger cell was tried, and no second code has repeated a film.", "lab_check": "Against seven measured couplings of Zn, Ga and O in crystalline oxides and hydroxides, r²SCAN's median miss was 20%, which misses our bar of 15%, LAK's 20% and HSE06's 18%. r²SCAN's were 20 to 26% too small at three Ga, 43% at the one Zn, and up to 17% too large at three O. With semicore potentials, which we tried afterwards, its median miss was 18%. We found none at In or H, or in a film.", "series": "Quadrupole couplings: added H atoms in amorphous InGaZnO₄", "cell": {"name": "cell 7, site 126", "atoms_with_no_defect": "In24 Ga24 Zn24 O96", "side_Å": 12.85, "film's_density_g/cm³": 5.84}, "charge": "−1", "hydrogen_is": "a hydroxyl", "atoms_within_4_Å_of_the_defect_or_described_below,_by_their_numbers_in_this_cell,_xyz_in_Å": "H 168: 0.00 0.00 0.00; O 76: 1.01 0.02 0.07; O 115: -1.50 -0.42 -0.51; In 13: 1.20 -1.82 1.05; Zn 50: -1.07 0.07 -2.29; O 122: -0.56 -1.26 2.20; Ga 47: 1.59 1.58 -1.40; O 141: 0.73 0.53 -2.67; O 106: 1.27 2.55 0.15; Zn 59: -1.34 -2.32 -0.98; O 72: 0.53 -2.79 -0.72; O 126: -1.92 1.32 1.79; In 17: -0.68 2.83 0.82; In 11: 2.52 1.20 1.32; O 94: 0.58 1.81 2.53; Ga 40: -0.67 0.45 3.06; In 14: -3.20 0.26 0.43; O 93: -0.91 3.20 -1.35; O 154: 2.67 -0.59 2.43; O 92: 3.39 1.20 -0.92; Ga 33: -2.08 -2.29 2.18; O 97: -1.60 -1.77 -2.99; O 147: -2.15 -3.18 0.54; In 0: 3.52 -1.07 -1.51", "about_this_form": ["This form is a minimum in r²SCAN, but not in HSE06. Relaxing it in HSE06 in our DFT code led to another structure, with a move of 0.8 Å and a formation energy about 0.1 eV lower. All values here, HSE06's included, are at r²SCAN's structure.", "In r²SCAN this form's highest filled level lies over the conduction edge or within 0.3 eV of it, so in a larger cell the band may take its electrons.", "Its H is bonded as at charge +1, and metals nearby trap the two further electrons. Except in Ga-rich films with no In, such forms nearly always lie over their site's form at +1 in HSE06, even with the Fermi level at the conduction edge."], "nuclei": [{"nucleus": "²H of atom 168", "is": "a hydroxyl's H", "neighbours_(and_how_many_O_each_metal_has)": "nearest O at 1.011 and 1.63 Å; its O has In at 2.10 Å (5 O), Ga at 2.22 Å (5 O), In at 2.28 Å (7 O)", "C_Q_MHz": {"r²SCAN": 0.171, "LAK": 0.168, "HSE06": 0.172}, "η": {"r²SCAN": 0.12, "LAK": 0.13, "HSE06": 0.12}}, {"nucleus": "¹⁷O of atom 76", "is": "a hydroxyl's O", "neighbours_(and_how_many_O_each_metal_has)": "In at 2.10 Å (5 O), Ga at 2.22 Å (5 O), In at 2.28 Å (7 O); H at 1.011 Å", "from_the_defect_Å": 1.01, "in_the_perfect_film": "In at 2.06 Å (4 O), In at 2.08 Å (5 O), In at 2.13 Å (6 O)", "moved_from_there_Å": 1.71, "in_the_perfect_film_in_r²SCAN": {"C_Q_MHz": 4.79, "η": 0.91}, "C_Q_MHz": {"r²SCAN": 5.59, "LAK": 5.51, "HSE06": 5.72}, "η": {"r²SCAN": 0.78, "LAK": 0.91, "HSE06": 0.74}}, {"nucleus": "¹¹⁵In of atom 0", "is": "a metal with a share of the trapped electrons", "neighbours": "O at 2.16, 2.35, 2.35 and 2.64 Å; nearest metal Ga at 3.28 Å", "from_the_defect_Å": 3.98, "in_the_perfect_film": "O at 2.08, 2.09, 2.12, 2.18 and 2.31 Å; nearest metal Ga at 3.21 Å", "moved_from_there_Å": 0.27, "s_electrons_gained_in_r²SCAN": 0.29, "in_the_perfect_film_in_r²SCAN": {"C_Q_MHz": 170, "η": 0.14}, "C_Q_MHz": {"r²SCAN": -188, "LAK": -198, "HSE06": -201}, "η": {"r²SCAN": 0.53, "LAK": 0.52, "HSE06": 0.52}}], "other_atoms_within_4_Å": {"columns": "the atom (and its neighbours), its distance from the defect in Å, C_Q in MHz in the perfect film in r²SCAN, the same here in r²SCAN, LAK and HSE06, and η here in r²SCAN", "rows": ["O 115 (InZn2) 1.63 -3.14 -2.49 -2.28 -2.70 0.94", "In 13 (5 O, was 4 O) 2.42 178 -314 -309 -326 0.86", "Zn 50 (4 O) 2.53 -24.2 21.2 21.4 21.7 0.39", "O 122 (InGa2) 2.60 7.09 6.30 5.95 6.51 0.15", "Ga 47 (5 O, was 4 O) 2.64 -17.9 -16.3 -16.5 -16.8 0.84", "O 141 (Ga2Zn) 2.82 4.38 5.90 5.55 6.08 0.46", "O 106 (In2GaZn, was In2Ga) 2.85 3.60 3.95 3.78 4.03 0.23", "Zn 59 (4 O, was 5 O) 2.85 11.3 20.3 20.6 20.6 0.35", "O 72 (InGaZn) 2.93 5.18 5.43 5.02 5.71 0.41", "O 126 (In3Ga) 2.94 3.43 3.74 3.53 3.96 0.51", "In 17 (6 O) 3.02 204 -269 -266 -283 0.40", "In 11 (7 O, was 6 O) 3.08 318 298 295 312 0.98", "O 94 (In2Ga2, was InGa2) 3.16 -3.00 -2.51 -2.42 -2.54 0.80", "Ga 40 (5 O) 3.17 -14.6 -14.5 -14.5 -14.9 0.47", "In 14 (6 O) 3.24 201 -193 -192 -202 0.98", "O 93 (InGa2) 3.59 5.05 4.74 4.40 4.99 0.69", "O 154 (In3Ga, was In2Ga) 3.66 3.98 2.17 2.05 2.28 0.24", "O 92 (In3Ga) 3.72 -4.04 -4.15 -3.99 -4.35 0.40", "Ga 33 (4 O) 3.78 -9.8 7.4 7.3 7.6 0.63", "O 97 (InGaZn2) 3.82 3.22 2.92 2.72 3.09 0.33", "O 147 (Ga2Zn) 3.88 5.05 5.32 4.96 5.50 0.61"]}, "run_times": ["r²SCAN ground state, with core levels and field gradients, in VASP, 2 runs (168 to 169 atoms): 498 to 541 s each on 16 vCPUs (AMD EPYC).", "LAK ground state, with core levels and field gradients, in VASP (169 atoms): 597 s on 16 vCPUs (AMD EPYC).", "HSE06 ground state, with core levels and field gradients, in VASP (169 atoms): 4,668 s on 16 vCPUs (AMD EPYC)."]}